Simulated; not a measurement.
{"formula": "TiCr3Al2C2", "space_group": "P3m1", "property": "relaxed structure and formation energy", "method": {"name": "r²SCAN", "program": "dft", "known_error": "On magnetic metals in our tests, it missed measured formation enthalpies by 0.08 eV per atom and volumes by 2% on average. Its competing phases and elements may have used any of our builds. Put on one zero, their energies agreed within 0.13 meV per atom in nine of ten, but about one magnetic run in fifty ended in another state."}, "notes": ["A learned potential took the relaxation's first steps, and DFT finished it. No distortion of lower symmetry was looked for, except any that an order of spins or orbitals brings, so the crystal may be unstable against one.", "The hull is built from a list of measured and predicted phases of these elements, in the same method. Most of those were relaxed by a learned potential and then loosely by DFT, which in a few left the potential's cell as it was.", "In our tests the cohesive energies of 22 transition metals missed by 0.4 eV per atom on average, and a compound carries its elements' errors in proportion.", "The states at the Fermi level are averaged over about 0.1 eV.", "A label such as Cr1 counts that element's sites, in the structure's order.", "Our list of phases has no other structure of this formula, so none was compared.", "The relaxed crystal is itself among the listed phases, one from the Materials Project.", "r²SCAN puts the magnetic metals Cr, Fe and Co too low in energy beside many of their compounds, so one that has been made can seem unstable, most of all where that element is among its competing phases. In our tests, the formation energies of CoSb, Co₂P, Zr₂Co, HfCo₂, FeGe, FeSi and Cr₃Si lay about 0.1 to 0.2 eV per atom above measured ones, but those of Pt's alloys with Cr or Fe (CrPt₃, FePt, FePt₃ and Fe₃Pt) lay about as far below.", "r²SCAN can give a metal moments that are too large, or that the real one lacks, and can choose the wrong order."], "caution": "Some of these results are doubtful; see the notes after them.", "structure": {"cell": {"a": 2.902, "c": 13.006}, "sites": [["Ti", "1a", 0, 0, 0], ["Cr", "1a", 0, 0, 0.3355], ["Cr", "1b", "1/3", "2/3", 0.5004], ["Cr", "1b", "1/3", "2/3", 0.8244], ["Al", "1a", 0, 0, 0.6615], ["Al", "1b", "1/3", "2/3", 0.1765], ["C", "1c", "2/3", "1/3", 0.4169], ["C", "1c", "2/3", "1/3", 0.9054]], "relaxed_in": "r²SCAN", "before_relaxation": {"source": "a calculated one from the Materials Project", "space_group": "P3m1", "cell": {"a": 2.892, "c": 12.938}, "sites": [["Ti", "1a", 0, 0, 0], ["Cr", "1a", 0, 0, 0.3357], ["Cr", "1b", "1/3", "2/3", 0.498], ["Cr", "1b", "1/3", "2/3", 0.824], ["Al", "1a", 0, 0, 0.66], ["Al", "1b", "1/3", "2/3", 0.177], ["C", "1c", "2/3", "1/3", 0.4165], ["C", "1c", "2/3", "1/3", 0.9039]]}}, "values": {"formation_energy_eV_per_atom": -0.284, "energy_above_hull_meV_per_atom": 96, "cohesive_energy_eV_per_atom": 4.98, "band_gap_eV": 0.0, "states_at_fermi_level_per_eV_per_atom": 0.37, "unenhanced_sommerfeld_coefficient_mJ_per_K2_per_mol_of_atoms": 0.88, "density_g_per_cm3": 4.93, "volume_Å3_per_atom": 11.86, "magnetic_order": "antiferromagnetic", "kind_of_order_is_decided_in_this_method": true, "net_moment_μB_per_formula_unit": 0.0, "dimensions_of_bonding": 3, "is_polar": true, "nearest_neighbours_Å": {"Cr–C": 1.98, "Ti–C": 2.08, "Cr–Al": 2.66}, "neighbours": {"Ti": "3 C at 2.08 Å, 3 Cr at 2.83 Å, 3 Al at 2.84 Å and 6 Ti at 2.90 Å", "Cr1 and Cr2": "3 C at 1.98 to 2.00 Å, 3 Al at 2.66 to 2.68 Å and 9 Cr at 2.72 to 2.90 Å", "Cr3": "3 C at 1.98 Å, 3 Al at 2.70 Å, 3 Ti at 2.83 Å and 6 Cr at 2.90 Å", "Al1": "6 Cr (3 at 2.68 and 3 at 2.70 Å) and 6 Al at 2.90 Å [anticuboctahedron]", "Al2": "3 Cr at 2.66 Å, 3 Ti at 2.84 Å and 6 Al at 2.90 Å [anticuboctahedron]", "C1": "6 Cr (3 at 1.98 and 3 at 2.00 Å) [CCr₆ octahedron, angles 86 to 94°]", "C2": "3 Cr at 1.98 Å and 3 Ti at 2.08 Å [CCr₃Ti₃ octahedron]"}, "lowest_mixture_of_other_formulas": [{"formula": "TiCr2AlC2", "space_group": "P6_3/mmc", "share_of_atoms": 0.75, "formation_energy_eV_per_atom": -0.43, "structure_is_from": "our own calculations"}, {"formula": "CrAl", "space_group": "Pm-3m", "share_of_atoms": 0.25, "formation_energy_eV_per_atom": -0.232, "structure_is_by_analogy": true}], "energy_above_that_mixture_meV_per_atom": 96}, "notes_on_the_results": {"notes": ["Through its 3 C, Ti shares edges with 3 Cr, and corners with 6 Ti (Ti–C–Ti 89°) and 3 Cr. Through their 3 C, Cr1 and Cr2 each share edges with 3 Cr, and corners with 9 Cr (Cr–C–Cr 93 to 179°). Through its 3 C, Cr3 shares edges with 3 Ti, and corners with 3 Ti and 6 Cr (Cr–C–Cr 94°). That count leaves out Al.", "The formation energy is relative to ω-Ti (lower in r²SCAN than its usual form), antiferromagnetic bcc Cr, fcc Al and graphite.", "In its magnetic order, a distortion strains the crystal by up to 0.6% and shifts atoms by up to 0.03 Å, which is averaged out in the structure that is given."]}, "run_times": {"relaxation_and_ground_state": ["r²SCAN single point, 16 runs (8 atoms): from 10 s (128 k-points, spin-polarised) to 46 s (972 k-points, spin-polarised) on 4 vCPUs (AMD EPYC), summing to 6.4 min.", "r²SCAN single point, 16 runs (16 atoms, spin-polarised): from 10 s (392 k-points, light settings) to 49 s (440 k-points) on 16 vCPUs (AMD EPYC), summing to 6.3 min.", "r²SCAN relaxation, 7 runs (spin-polarised): from 15 s (8 atoms, 441 k-points, 6 steps) to 61 s (16 atoms, 180 k-points, 8 steps) on 16 vCPUs (AMD EPYC), summing to 3.5 min.", "r²SCAN single point, 2 runs (8 atoms, spin-polarised, light settings): 41 s (576 k-points) and 45 s (441 k-points) on 4 vCPUs (AMD EPYC).", "r²SCAN single point with band energies (16 atoms, 440 k-points, bands at 332 k-points, spin-polarised): 57 s on 16 vCPUs (AMD EPYC).", "Together these used 3.4 vCPU-hours."]}}